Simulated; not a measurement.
{"formula": "ThIr2Si2", "space_group": "P4/nmm", "property": "relaxed structure and formation energy", "method": {"name": "r²SCAN", "program": "our DFT code", "known_error": "On alloys and other crystals with few anions or none in our tests, it missed measured formation enthalpies by 0.05 eV per atom and volumes by 1.5% on average. Its competing phases and elements may have used one too. Put on one zero, their energies agreed within 0.13 meV per atom in nine of ten, but about one magnetic run in fifty ended in another state."}, "notes": ["A learned potential took the relaxation's first steps, and DFT finished it. No distortion of lower symmetry was looked for, except any that an order of spins or orbitals brings, so the crystal may be unstable against one.", "The values with spin–orbit coupling rest on a further run, with no atom moved. All the others leave it out. In our tests on ThN and ThTe, the coupling raised the formation energy by 0.01 eV per atom in our DFT code, but by 0.06 and 0.03 in VASP.", "The hull is built from a list of measured and predicted phases of these elements, in the same method. Most of those were relaxed by a learned potential and then loosely by DFT, which in a few left the potential's cell as it was.", "In our tests the cohesive energies of 22 transition metals missed by 0.4 eV per atom on average, and a compound carries its elements' errors in proportion.", "In our tests the cohesive energies of Th to Cm missed by up to 1 eV per atom.", "The states at the Fermi level are averaged over about 0.1 eV.", "A label such as Ir1 counts that element's sites, in the structure's order.", "The formation energy is relative to fcc Th, fcc Ir and diamond Si.", "Thorium has no stable isotope, so this crystal is radioactive."], "structure": {"origin_choice": 2, "cell": {"a": 4.18, "c": 9.923}, "sites": [["Th", "2c", 0.25, 0.25, 0.2567], ["Ir", "2a", 0.75, 0.25, 0], ["Ir", "2c", 0.25, 0.25, 0.6263], ["Si", "2b", 0.75, 0.25, 0.5], ["Si", "2c", 0.25, 0.25, 0.8701]], "relaxed_in": "r²SCAN", "before_relaxation": {"source": "a calculated one from the Materials Project", "space_group": "P4/nmm", "origin_choice": 2, "cell": {"a": 4.187, "c": 9.913}, "sites": [["Th", "2c", 0.25, 0.25, 0.2585], ["Ir", "2a", 0.75, 0.25, 0], ["Ir", "2c", 0.25, 0.25, 0.6266], ["Si", "2b", 0.75, 0.25, 0.5], ["Si", "2c", 0.25, 0.25, 0.8703]]}}, "values": {"formation_energy_eV_per_atom": -1.164, "energy_above_hull_meV_per_atom": 0, "cohesive_energy_eV_per_atom": 7.07, "band_gap_eV": 0.0, "states_at_fermi_level_per_eV_per_atom": 0.53, "unenhanced_sommerfeld_coefficient_mJ_per_K2_per_mol_of_atoms": 1.24, "density_g_per_cm3": 12.89, "volume_Å3_per_atom": 17.33, "magnetic_order": "none", "formation_energy_with_spin_orbit_eV_per_atom": -1.162, "band_gap_with_spin_orbit_eV": 0.0, "states_at_fermi_level_with_spin_orbit_per_eV_per_atom": 0.53, "dimensions_of_bonding": 3, "is_polar": false, "nearest_neighbours_Å": {"Ir–Si": 2.42, "Th–Ir": 3.18}, "neighbours": {"Th": "8 Ir (4 at 3.18 and 4 at 3.29 Å) and 8 Si (4 at 3.19 and 4 at 3.21 Å) [1 more Si at 3.84 Å]", "Ir1": "4 Si at 2.46 Å, 4 Ir at 2.96 Å and 4 Th at 3.29 Å", "Ir2": "5 Si (1 at 2.42 and 4 at 2.44 Å) and 4 Th at 3.18 Å", "Si1": "4 Ir at 2.44 Å, 4 Si at 2.96 Å and 4 Th at 3.19 Å", "Si2": "5 Ir (1 at 2.42 and 4 at 2.46 Å) and 4 Th at 3.21 Å [1 more Th at 3.84 Å]"}, "lowest_mixture_of_other_formulas": [{"formula": "Th2Ir3Si5", "space_group": "Ibam", "share_of_atoms": 0.533, "formation_energy_eV_per_atom": -1.057, "structure_is_by_analogy": true}, {"formula": "ThIr2Si", "space_group": "I4_1/amd", "share_of_atoms": 0.32, "formation_energy_eV_per_atom": -1.153, "structure_is_by_analogy": true}, {"formula": "ThIr6Si4", "space_group": "P-6m2", "share_of_atoms": 0.147, "formation_energy_eV_per_atom": -0.926, "structure_is_from": "Alexandria"}], "energy_above_that_mixture_meV_per_atom": -95}, "measured": ["The measured superconducting critical temperature is 2 K, by magnetisation, resistivity and heat capacity (Domieracki and Kaczorowski, Acta Physica Polonica A, 2016)."], "notes_on_the_results": {"notes": ["Learned potentials relaxed some other structures of this formula and put them higher, and DFT didn't calculate them. The nearest is in space group I4/mmm, and is estimated to lie about 170 meV per atom higher.", "The relaxed crystal is itself among the listed phases, one from the Materials Project, and the Materials Project or the COD lists a sample in its space group.", "No lower state came from starting with parallel or opposed spins. The relaxation ended with a net 0.08 μB in its cell of 10 atoms, which counts as only a trace, so the final run had no spin."]}, "run_times": {"relaxation_and_ground_state": ["Our DFT code, r²SCAN single point, 12 runs: from 9 s (10 atoms, 196 k-points, spin-polarised, light settings) to 97 s (20 atoms, 108 k-points, spin-polarised, light settings) on 4 vCPUs, summing to 6.1 min.", "Our DFT code, r²SCAN relaxation, 2 runs (10 atoms, 256 k-points, spin-polarised, 6 steps): 31 to 35 s each on 4 vCPUs (AMD EPYC 9R45).", "Our DFT code, r²SCAN single point with band energies (10 atoms, 256 k-points, bands at 144 k-points): 18 s on 4 vCPUs (AMD EPYC 9R45).", "Our DFT code, r²SCAN single point with density of states (10 atoms, 147 k-points, 1,176-point k-mesh for the density of states): 22 s on 4 vCPUs (Intel Xeon Platinum 8375C).", "Our DFT code, r²SCAN+SOC single point with density of states (10 atoms, 147 k-points, 1,176-point k-mesh for the density of states): 67 s on 4 vCPUs (Intel Xeon 6975P-C).", "Together these used 36 vCPU-minutes."]}}